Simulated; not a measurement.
{"material": "amorphous Zr₀.₈Al₀.₂O₁.₃₈N₀.₃₅ on Ge", "family": "amorphous insulators on silicon, germanium and other cubic channels", "design": {"channel": "Ge", "host": "Zr", "guest": "Al", "share": 0.2, "nitrogen": 0.2}, "what": "one periodic stack of amorphous Zr₀.₈Al₀.₂O₁.₃₈N₀.₃₅ and Ge(001), with two interfaces", "formula": "Al10Zr40Ge88N20O81", "method": "A stack is periodic, with two abrupt interfaces on Ge(001), and has no native oxide, interlayer, hydrogen or fixed charge. The insulator has just enough extra anions to take the electrons of the faces' cut bonds. The insulator was melted and quenched between the faces by the learned potential PET-MAD, with every mass set to 25 u, under restraints that keep the channel whole, its back bonds free of anions, the anions apart and the film unpolarised. Then r²SCAN relaxed it for up to about eight steps at one k-point, with the channel's inner planes held, and lined up the two sides by the potentials at their atoms. The insulator's edges are medians over 6 cells of the glass alone, which PET-MAD quenched and r²SCAN relaxed. They are from PBE0 with 1/ε∞ of exact exchange, in one snapshot of PET-MAD's zero-point and 300 K vibrations. The channel's edges are HSE06's at r²SCAN's lattice, with the valence edge raised as spin–orbit coupling raises r²SCAN's. The code is our DFT code, but for the channel's lattice and spin–orbit shift and the glass's ε∞, which are VASP's.", "check_against_measurements": {"summary": "This method failed its check, against internal photoemission from one group on 12 channels and photoemission from seven groups on silicon. Between channels, a change in the insulator's conduction edge over the channel's valence edge was 0.68 eV off (root mean square), where 0.5 was allowed and predicting no change gives 0.70. A change of insulator was 0.69 eV off for electrons, against 0.64, and 0.87 for holes, against 0.92. Without silica, both were about twice as far off as predicting no change. Against internal photoemission, the conduction edges of insulators other than silica lay 0.5 eV too low on silicon, on average, and 0.5 eV too high on germanium. Barriers for holes were 0.7 eV too high on average, and Al₂O₃'s and HfO₂'s on silicon 0.9 to 2.3 eV too high. Nine of the alloy channels weren't compared, SiGe among them. The channel's gap, which the barrier for electrons subtracts, is unchecked, as are the density, the permittivity and the bonds.", "properties": {}}, "caveats": ["The potential feels no long-range field, and it sets where the ions near the interface end up, and so the interface's dipole. Melting eight pairs again in r²SCAN moved their mean barriers by up to 0.7 eV, and the standard errors leave that out.", "A stack has a gap if r²SCAN gives it over 0.3 eV at its one k-point. The others are averaged in, and the mean is unsound if they are the majority.", "By our own rule, a cell is partly crystallised if its cations' strongest Bragg peak is over half a perfect crystal's. Glassy ones have 0.15 to 0.4 of it, and some lie between.", "The hybrid's gaps of these glasses can miss those of real films by about 2 eV either way. Silica's is 9.9 eV against a measured 8.9 (Afanas'ev and Stesmans, 2000)."], "this_stack": {"electron_barrier_ev": 2.251, "hole_barrier_ev": 1.548, "r2scan_gap_at_one_k_point_ev": 0.117}, "mean_of_all_stacks": {"electron_barrier_ev": 1.88, "hole_barrier_ev": 1.919, "percent_with_a_gap": 80.0}, "partly_crystallised": false, "strongest_bragg_peak_of_the_cations": 0.163, "mean_atom_of_the_channel_faces": {"bonds_to_insulator_anions": 1.938, "bonds_to_insulator_cations": 0.125, "bonds_along_the_face": 0.125, "share_with_under_four_bonds": 0.0}, "largest_force_left_ev_angstrom": 0.088, "quench_ps": 13.8, "structure_from_learned_potential": {"lattice_angstrom": [[11.361, 0.0, 0.0], [0.0, 11.361, 0.0], [0.0, 0.0, 31.835]], "sites_fractional": [["Ge", 0.0376, 0.0283, 0.4601], ["Ge", 0.2428, 0.2368, 0.4409], ["Ge", 0.9988, 0.4925, 0.4395], ["Ge", 0.2232, 0.7275, 0.4481], ["Ge", 0.5244, 0.9904, 0.4516], ["Ge", 0.8099, 0.2846, 0.4553], ["Ge", 0.5276, 0.5032, 0.45], ["Ge", 0.7283, 0.7209, 0.4432], ["Ge", 0.1307, 0.3745, 0.3965], ["Ge", 0.396, 0.1239, 0.4039], ["Ge", 0.1231, 0.8828, 0.4067], ["Ge", 0.3821, 0.6191, 0.4063], ["Ge", 0.6458, 0.3764, 0.4024], ["Ge", 0.8859, 0.1237, 0.4077], ["Ge", 0.6304, 0.87, 0.4], ["Ge", 0.8757, 0.6245, 0.3985], ["Ge", 0.9995, 0.2461, 0.3572], ["Ge", 0.2565, 0.0011, 0.3602], ["Ge", 0.0026, 0.7575, 0.3587], ["Ge", 0.2571, 0.5053, 0.357], ["Ge", 0.5095, 0.2565, 0.3586], ["Ge", 0.7561, 0.0035, 0.3594], ["Ge", 0.4952, 0.7501, 0.3581], ["Ge", 0.7526, 0.5024, 0.3546], ["Ge", 0.125, 0.125, 0.3123], ["Ge", 0.375, 0.375, 0.3123], ["Ge", 0.125, 0.625, 0.3123], ["Ge", 0.375, 0.875, 0.3123], ["Ge", 0.625, 0.125, 0.3123], ["Ge", 0.875, 0.375, 0.3123], ["Ge", 0.625, 0.625, 0.3123], ["Ge", 0.875, 0.875, 0.3123], ["Ge", 0.0, 0.0, 0.2676], ["Ge", 0.25, 0.25, 0.2676], ["Ge", 0.0, 0.5, 0.2676], ["Ge", 0.25, 0.75, 0.2676], ["Ge", 0.5, 0.0, 0.2676], ["Ge", 0.75, 0.25, 0.2676], ["Ge", 0.5, 0.5, 0.2676], ["Ge", 0.75, 0.75, 0.2676], ["Ge", 0.125, 0.375, 0.223], ["Ge", 0.375, 0.125, 0.223], ["Ge", 0.125, 0.875, 0.223], ["Ge", 0.375, 0.625, 0.223], ["Ge", 0.625, 0.375, 0.223], ["Ge", 0.875, 0.125, 0.223], ["Ge", 0.625, 0.875, 0.223], ["Ge", 0.875, 0.625, 0.223], ["Ge", 0.0, 0.25, 0.1784], ["Ge", 0.25, 0.0, 0.1784], ["Ge", 0.0, 0.75, 0.1784], ["Ge", 0.25, 0.5, 0.1784], ["Ge", 0.5, 0.25, 0.1784], ["Ge", 0.75, 0.0, 0.1784], ["Ge", 0.5, 0.75, 0.1784], ["Ge", 0.75, 0.5, 0.1784], ["Ge", 0.125, 0.125, 0.1338], ["Ge", 0.375, 0.375, 0.1338], ["Ge", 0.125, 0.625, 0.1338], ["Ge", 0.375, 0.875, 0.1338], ["Ge", 0.625, 0.125, 0.1338], ["Ge", 0.875, 0.375, 0.1338], ["Ge", 0.625, 0.625, 0.1338], ["Ge", 0.875, 0.875, 0.1338], ["Ge", 0.9942, 0.0029, 0.0877], ["Ge", 0.242, 0.2642, 0.0879], ["Ge", 0.9966, 0.5005, 0.0897], ["Ge", 0.2528, 0.7533, 0.0903], ["Ge", 0.4946, 0.0076, 0.0868], ["Ge", 0.7514, 0.2511, 0.0886], ["Ge", 0.4947, 0.5045, 0.0877], ["Ge", 0.7433, 0.7616, 0.0872], ["Ge", 0.1145, 0.3861, 0.0396], ["Ge", 0.3745, 0.1492, 0.0446], ["Ge", 0.1318, 0.8822, 0.047], ["Ge", 0.3791, 0.6427, 0.0425], ["Ge", 0.6306, 0.3822, 0.046], ["Ge", 0.869, 0.1274, 0.0412], ["Ge", 0.6182, 0.8886, 0.0388], ["Ge", 0.8845, 0.6394, 0.0481], ["Ge", 0.0034, 0.2385, 0.9937], ["Ge", 0.2269, 0.0406, 0.0051], ["Ge", 0.0449, 0.7236, 0.0048], ["Ge", 0.2098, 0.5553, 0.0026], ["Ge", 0.5209, 0.2552, 0.9979], ["Ge", 0.7261, 0.0316, 0.9908], ["Ge", 0.5149, 0.7542, 0.987], ["Ge", 0.7364, 0.5375, 0.0061], ["O", 0.4872, 0.947, 0.8726], ["O", 0.4642, 0.271, 0.8646], ["O", 0.4197, 0.4095, 0.6437], ["Zr", 0.5555, 0.3829, 0.8948], ["Zr", 0.597, 0.2279, 0.686], ["O", 0.4206, 0.1406, 0.541], ["Al", 0.3582, 0.5575, 0.8074], ["Al", 0.0171, 0.9618, 0.6536], ["N", 0.8761, 0.892, 0.6723], ["Al", 0.1518, 0.5936, 0.5172], ["O", 0.1773, 0.2895, 0.8289], ["Zr", 0.7049, 0.1767, 0.5319], ["N", 0.0606, 0.1745, 0.5617], ["N", 0.0029, 0.371, 0.6082], ["Al", 0.1439, 0.558, 0.7576], ["Zr", 0.0265, 0.5559, 0.5992], ["O", 0.2261, 0.2826, 0.6814], ["N", 0.7652, 0.1543, 0.6661], ["Zr", 0.7225, 0.9498, 0.7062], ["O", 0.2177, 0.7538, 0.5025], ["O", 0.474, 0.1721, 0.652], ["O", 0.3224, 0.9852, 0.9664], ["O", 0.1117, 0.8668, 0.6869], ["Al", 0.1328, 0.152, 0.9209], ["N", 0.2542, 0.0595, 0.7331], ["Zr", 0.1425, 0.8474, 0.5579], ["N", 0.7865, 0.0088, 0.8518], ["N", 0.1166, 0.1302, 0.978], ["Zr", 0.5219, 0.8247, 0.6235], ["Zr", 0.4462, 0.8337, 0.8245], ["Zr", 0.6884, 0.6573, 0.9221], ["O", 0.1612, 0.3025, 0.9165], ["N", 0.2699, 0.277, 0.5864], ["N", 0.629, 0.6374, 0.9851], ["Zr", 0.9501, 0.7903, 0.7223], ["Zr", 0.1714, 0.4234, 0.8751], ["O", 0.8281, 0.7841, 0.5802], ["O", 0.4735, 0.3854, 0.5558], ["Zr", 0.2234, 0.0916, 0.8271], ["N", 0.0439, 0.1212, 0.6681], ["O", 0.5902, 0.0696, 0.7192], ["O", 0.3819, 0.7501, 0.9524], ["Zr", 0.232, 0.1643, 0.5335], ["O", 0.4014, 0.7613, 0.6652], ["Zr", 0.4414, 0.9647, 0.5401], ["Al", 0.72, 0.0691, 0.617], ["O", 0.202, 0.5578, 0.624], ["O", 0.7208, 0.3009, 0.8999], ["O", 0.834, 0.098, 0.7574], ["N", 0.8447, 0.5493, 0.6117], ["O", 0.7858, 0.804, 0.4845], ["O", 0.651, 0.944, 0.6402], ["O", 0.6059, 0.8188, 0.7114], ["Zr", 0.1478, 0.7666, 0.8491], ["O", 0.6259, 0.6211, 0.4661], ["O", 0.0578, 0.2273, 0.7445], ["O", 0.4965, 0.3377, 0.9525], ["O", 0.2747, 0.7422, 0.7263], ["Zr", 0.3477, 0.614, 0.9105], ["Zr", 0.833, 0.1367, 0.8932], ["O", 0.0085, 0.962, 0.5116], ["Al", 0.3963, 0.4192, 0.5074], ["Zr", 0.3147, 0.9128, 0.9103], ["Al", 0.7715, 0.2125, 0.7909], ["O", 0.0003, 0.0782, 0.9024], ["O", 0.9784, 0.8376, 0.85], ["O", 0.5924, 0.8141, 0.9385], ["Zr", 0.8869, 0.5072, 0.7375], ["O", 0.6086, 0.026, 0.501], ["Zr", 0.5583, 0.5409, 0.6491], ["N", 0.8024, 0.0354, 0.5666], ["O", 0.9257, 0.287, 0.9462], ["O", 0.4211, 0.9505, 0.6016], ["O", 0.6533, 0.3877, 0.6559], ["O", 0.0589, 0.4736, 0.5368], ["Zr", 0.0137, 0.2914, 0.8032], ["Zr", 0.3374, 0.4995, 0.5881], ["O", 0.0389, 0.4509, 0.7748], ["O", 0.5264, 0.5683, 0.9058], ["N", 0.4754, 0.6656, 0.7924], ["O", 0.7659, 0.567, 0.7784], ["O", 0.9712, 0.7957, 0.9641], ["N", 0.148, 0.8566, 0.9057], ["Zr", 0.4464, 0.2426, 0.5942], ["O", 0.7982, 0.3115, 0.5662], ["Zr", 0.6443, 0.6022, 0.819], ["Al", 0.1572, 0.1645, 0.7087], ["O", 0.6695, 0.2796, 0.4825], ["O", 0.4183, 0.9055, 0.478], ["Zr", 0.4264, 0.0787, 0.7464], ["N", 0.2573, 0.9107, 0.8197], ["Zr", 0.9591, 0.8894, 0.9116], ["O", 0.2148, 0.6208, 0.8011], ["O", 0.5751, 0.8399, 0.5583], ["O", 0.345, 0.4893, 0.859], ["Zr", 0.4765, 0.3072, 0.803], ["Zr", 0.8234, 0.384, 0.6258], ["Zr", 0.9178, 0.9606, 0.8023], ["O", 0.6496, 0.6913, 0.6412], ["O", 0.6138, 0.1395, 0.9806], ["O", 0.8013, 0.7851, 0.9034], ["O", 0.0697, 0.6839, 0.5543], ["N", 0.9161, 0.3961, 0.4742], ["O", 0.2435, 0.0829, 0.8895], ["O", 0.8047, 0.5229, 0.9528], ["O", 0.385, 0.1431, 0.8023], ["O", 0.6229, 0.2245, 0.7882], ["O", 0.2537, 0.9848, 0.5399], ["Zr", 0.2057, 0.7165, 0.6618], ["Zr", 0.3453, 0.4054, 0.7048], ["O", 0.048, 0.0933, 0.8129], ["O", 0.8315, 0.6469, 0.7011], ["Zr", 0.1204, 0.2481, 0.6217], ["O", 0.8697, 0.1854, 0.5019], ["O", 0.3439, 0.7517, 0.8685], ["O", 0.8946, 0.3828, 0.6878], ["O", 0.7454, 0.5399, 0.8741], ["O", 0.0257, 0.6328, 0.7358], ["N", 0.0455, 0.8626, 0.7716], ["Zr", 0.9027, 0.2084, 0.7075], ["N", 0.146, 0.1416, 0.4719], ["O", 0.4853, 0.555, 0.7055], ["O", 0.6216, 0.766, 0.8489], ["O", 0.1641, 0.6088, 0.8858], ["O", 0.3095, 0.2977, 0.4884], ["Zr", 0.9624, 0.3235, 0.5388], ["O", 0.0217, 0.6881, 0.6454], ["O", 0.8148, 0.8691, 0.7566], ["O", 0.5709, 0.4448, 0.8284], ["O", 0.2277, 0.7993, 0.6077], ["O", 0.9936, 0.4202, 0.8631], ["O", 0.8613, 0.2402, 0.8361], ["O", 0.2682, 0.5117, 0.9533], ["O", 0.107, 0.5995, 0.4621], ["N", 0.2968, 0.5295, 0.5277], ["O", 0.6185, 0.1633, 0.5884], ["Zr", 0.8285, 0.7168, 0.6387], ["Al", 0.9625, 0.0447, 0.5578], ["Zr", 0.6674, 0.9106, 0.889], ["O", 0.2233, 0.524, 0.7117], ["Zr", 0.2108, 0.8898, 0.752], ["O", 0.8453, 0.3237, 0.761], ["O", 0.434, 0.9006, 0.7629], ["O", 0.4579, 0.2656, 0.7305], ["O", 0.3647, 0.4321, 0.7736], ["Zr", 0.8546, 0.4175, 0.9029], ["N", 0.7751, 0.0099, 0.9372], ["Zr", 0.4621, 0.7318, 0.7268], ["O", 0.0331, 0.9492, 0.5969], ["O", 0.4623, 0.6166, 0.603], ["Zr", 0.7416, 0.8715, 0.54]]}, "structure_after_r2scan": {"lattice_angstrom": [[11.361, 0.0, 0.0], [0.0, 11.361, 0.0], [0.0, 0.0, 31.835]], "sites_fractional": [["Ge", 0.0371, 0.0188, 0.4594], ["Ge", 0.2386, 0.2298, 0.4406], ["Ge", 0.9996, 0.4822, 0.4393], ["Ge", 0.2195, 0.7169, 0.4488], ["Ge", 0.5175, 0.9823, 0.4502], ["Ge", 0.8282, 0.2598, 0.4563], ["Ge", 0.5202, 0.5059, 0.4537], ["Ge", 0.7276, 0.7171, 0.4423], ["Ge", 0.1321, 0.3691, 0.396], ["Ge", 0.391, 0.1175, 0.4044], ["Ge", 0.1229, 0.874, 0.4065], ["Ge", 0.3803, 0.6158, 0.4053], ["Ge", 0.6158, 0.3852, 0.4004], ["Ge", 0.8899, 0.1158, 0.4038], ["Ge", 0.6291, 0.8659, 0.3995], ["Ge", 0.8765, 0.6182, 0.4], ["Ge", 0.9999, 0.2452, 0.3558], ["Ge", 0.2534, 0.9979, 0.3599], ["Ge", 0.9994, 0.7527, 0.3583], ["Ge", 0.2551, 0.5027, 0.3564], ["Ge", 0.5013, 0.2485, 0.3578], ["Ge", 0.7524, 0.0006, 0.3583], ["Ge", 0.4935, 0.748, 0.3576], ["Ge", 0.7508, 0.4966, 0.3564], ["Ge", 0.125, 0.125, 0.3123], ["Ge", 0.375, 0.375, 0.3123], ["Ge", 0.125, 0.625, 0.3123], ["Ge", 0.375, 0.875, 0.3123], ["Ge", 0.625, 0.125, 0.3123], ["Ge", 0.875, 0.375, 0.3123], ["Ge", 0.625, 0.625, 0.3123], ["Ge", 0.875, 0.875, 0.3123], ["Ge", 0.0, 0.0, 0.2676], ["Ge", 0.25, 0.25, 0.2676], ["Ge", 0.0, 0.5, 0.2676], ["Ge", 0.25, 0.75, 0.2676], ["Ge", 0.5, 0.0, 0.2676], ["Ge", 0.75, 0.25, 0.2676], ["Ge", 0.5, 0.5, 0.2676], ["Ge", 0.75, 0.75, 0.2676], ["Ge", 0.125, 0.375, 0.223], ["Ge", 0.375, 0.125, 0.223], ["Ge", 0.125, 0.875, 0.223], ["Ge", 0.375, 0.625, 0.223], ["Ge", 0.625, 0.375, 0.223], ["Ge", 0.875, 0.125, 0.223], ["Ge", 0.625, 0.875, 0.223], ["Ge", 0.875, 0.625, 0.223], ["Ge", 0.0, 0.25, 0.1784], ["Ge", 0.25, 0.0, 0.1784], ["Ge", 0.0, 0.75, 0.1784], ["Ge", 0.25, 0.5, 0.1784], ["Ge", 0.5, 0.25, 0.1784], ["Ge", 0.75, 0.0, 0.1784], ["Ge", 0.5, 0.75, 0.1784], ["Ge", 0.75, 0.5, 0.1784], ["Ge", 0.125, 0.125, 0.1338], ["Ge", 0.375, 0.375, 0.1338], ["Ge", 0.125, 0.625, 0.1338], ["Ge", 0.375, 0.875, 0.1338], ["Ge", 0.625, 0.125, 0.1338], ["Ge", 0.875, 0.375, 0.1338], ["Ge", 0.625, 0.625, 0.1338], ["Ge", 0.875, 0.875, 0.1338], ["Ge", 0.9929, 0.0022, 0.0884], ["Ge", 0.2421, 0.2621, 0.0886], ["Ge", 0.9939, 0.5007, 0.0904], ["Ge", 0.2508, 0.7555, 0.091], ["Ge", 0.4941, 0.0063, 0.087], ["Ge", 0.7513, 0.2489, 0.0889], ["Ge", 0.4955, 0.5045, 0.0885], ["Ge", 0.7411, 0.7604, 0.0879], ["Ge", 0.1122, 0.3816, 0.0416], ["Ge", 0.3699, 0.1428, 0.0446], ["Ge", 0.1261, 0.8787, 0.0477], ["Ge", 0.3717, 0.6364, 0.0444], ["Ge", 0.6271, 0.3777, 0.0469], ["Ge", 0.8659, 0.1213, 0.041], ["Ge", 0.6126, 0.8798, 0.0388], ["Ge", 0.8789, 0.6367, 0.0485], ["Ge", 0.0062, 0.2307, 0.9963], ["Ge", 0.2245, 0.0308, 0.0055], ["Ge", 0.0388, 0.7208, 0.0057], ["Ge", 0.2043, 0.5499, 0.0048], ["Ge", 0.5167, 0.2499, 0.9996], ["Ge", 0.7197, 0.0234, 0.9907], ["Ge", 0.505, 0.7418, 0.9863], ["Ge", 0.7295, 0.5331, 0.0076], ["O", 0.478, 0.9232, 0.8726], ["O", 0.4694, 0.2465, 0.8664], ["O", 0.4137, 0.3916, 0.6423], ["Zr", 0.5592, 0.3643, 0.8946], ["Zr", 0.5936, 0.2076, 0.6867], ["O", 0.4128, 0.1281, 0.5396], ["Al", 0.3498, 0.5324, 0.8069], ["Al", 0.0086, 0.9413, 0.6525], ["N", 0.8692, 0.8703, 0.6718], ["Al", 0.1484, 0.5813, 0.5181], ["O", 0.1646, 0.262, 0.8267], ["Zr", 0.702, 0.1626, 0.5295], ["N", 0.0559, 0.1593, 0.5613], ["N", 0.9969, 0.3536, 0.6069], ["Al", 0.1311, 0.5295, 0.7579], ["Zr", 0.0207, 0.5412, 0.5993], ["O", 0.2215, 0.2589, 0.6806], ["N", 0.7575, 0.1371, 0.6625], ["Zr", 0.7165, 0.9274, 0.7065], ["O", 0.2162, 0.7406, 0.5029], ["O", 0.475, 0.158, 0.65], ["O", 0.312, 0.9642, 0.9667], ["O", 0.1064, 0.8491, 0.6858], ["Al", 0.1273, 0.1346, 0.921], ["N", 0.25, 0.0356, 0.7315], ["Zr", 0.1373, 0.8341, 0.5576], ["N", 0.7863, 0.9783, 0.853], ["N", 0.1148, 0.1207, 0.9786], ["Zr", 0.5122, 0.8051, 0.621], ["Zr", 0.435, 0.8094, 0.8251], ["Zr", 0.676, 0.6397, 0.9219], ["O", 0.1584, 0.2841, 0.9142], ["N", 0.2642, 0.2631, 0.5854], ["N", 0.6139, 0.6213, 0.9858], ["Zr", 0.9441, 0.7638, 0.7208], ["Zr", 0.159, 0.3993, 0.8711], ["O", 0.819, 0.7654, 0.5789], ["O", 0.4711, 0.3727, 0.5553], ["Zr", 0.2133, 0.0662, 0.8274], ["N", 0.0379, 0.1001, 0.6663], ["O", 0.5808, 0.0457, 0.7171], ["O", 0.3733, 0.7295, 0.9516], ["Zr", 0.2276, 0.1508, 0.5328], ["O", 0.3961, 0.7495, 0.6652], ["Zr", 0.4348, 0.9519, 0.5386], ["Al", 0.7084, 0.0506, 0.6151], ["O", 0.196, 0.5439, 0.6248], ["O", 0.7258, 0.2808, 0.9007], ["O", 0.8194, 0.0687, 0.7525], ["N", 0.8401, 0.5311, 0.6112], ["O", 0.7862, 0.7992, 0.4834], ["O", 0.6436, 0.9232, 0.6383], ["O", 0.6026, 0.7958, 0.7138], ["Zr", 0.1387, 0.7405, 0.8484], ["O", 0.6254, 0.6182, 0.4663], ["O", 0.0481, 0.2003, 0.7427], ["O", 0.4993, 0.3269, 0.9528], ["O", 0.2666, 0.7185, 0.7255], ["Zr", 0.3374, 0.5882, 0.9106], ["Zr", 0.8276, 0.1165, 0.8906], ["O", 0.0059, 0.9502, 0.5096], ["Al", 0.3902, 0.4082, 0.5087], ["Zr", 0.3044, 0.8891, 0.911], ["Al", 0.758, 0.1836, 0.7859], ["O", 0.9935, 0.0602, 0.9039], ["O", 0.9692, 0.8085, 0.8492], ["O", 0.5839, 0.8009, 0.9401], ["Zr", 0.8756, 0.4826, 0.7366], ["O", 0.601, 0.0176, 0.4989], ["Zr", 0.5524, 0.5224, 0.6492], ["N", 0.7949, 0.0216, 0.5643], ["O", 0.9286, 0.2841, 0.9504], ["O", 0.4149, 0.9353, 0.5996], ["O", 0.6475, 0.3694, 0.6561], ["O", 0.0572, 0.4598, 0.5372], ["Zr", 0.0009, 0.2605, 0.801], ["Zr", 0.3297, 0.4842, 0.5893], ["O", 0.0248, 0.4233, 0.7749], ["O", 0.5153, 0.5464, 0.906], ["N", 0.4667, 0.6428, 0.7929], ["O", 0.7577, 0.5431, 0.7786], ["O", 0.9621, 0.7945, 0.9661], ["N", 0.1377, 0.832, 0.905], ["Zr", 0.4422, 0.2293, 0.5934], ["O", 0.7914, 0.2973, 0.5637], ["Zr", 0.6371, 0.5793, 0.8196], ["Al", 0.1512, 0.1403, 0.7073], ["O", 0.679, 0.2601, 0.4739], ["O", 0.4098, 0.8971, 0.4755], ["Zr", 0.4201, 0.0583, 0.7467], ["N", 0.2483, 0.8845, 0.8195], ["Zr", 0.9513, 0.8703, 0.9099], ["O", 0.2042, 0.5919, 0.8011], ["O", 0.5664, 0.8233, 0.5554], ["O", 0.3357, 0.464, 0.8583], ["Zr", 0.4682, 0.2822, 0.8048], ["Zr", 0.816, 0.3657, 0.625], ["Zr", 0.9114, 0.9301, 0.8012], ["O", 0.641, 0.6741, 0.6403], ["O", 0.6048, 0.1286, 0.9856], ["O", 0.7924, 0.7662, 0.9061], ["O", 0.0646, 0.6702, 0.5544], ["N", 0.9202, 0.382, 0.4735], ["O", 0.2344, 0.0595, 0.8898], ["O", 0.7965, 0.515, 0.9548], ["O", 0.3724, 0.1213, 0.8029], ["O", 0.6089, 0.1925, 0.7868], ["O", 0.248, 0.9713, 0.5388], ["Zr", 0.2012, 0.7038, 0.661], ["Zr", 0.34, 0.3823, 0.705], ["O", 0.0389, 0.065, 0.8119], ["O", 0.8232, 0.6234, 0.6996], ["Zr", 0.115, 0.2308, 0.6216], ["O", 0.8729, 0.1671, 0.5017], ["O", 0.3316, 0.7278, 0.8688], ["O", 0.8898, 0.3599, 0.6857], ["O", 0.7316, 0.5147, 0.8765], ["O", 0.0149, 0.605, 0.7357], ["N", 0.0405, 0.8352, 0.7706], ["Zr", 0.8949, 0.1841, 0.7041], ["N", 0.1404, 0.136, 0.4711], ["O", 0.4758, 0.5359, 0.7047], ["O", 0.6141, 0.7382, 0.8524], ["O", 0.1534, 0.5813, 0.8855], ["O", 0.3067, 0.2891, 0.4877], ["Zr", 0.9604, 0.3102, 0.5394], ["O", 0.0144, 0.673, 0.6454], ["O", 0.8106, 0.8412, 0.7562], ["O", 0.5652, 0.4211, 0.8279], ["O", 0.2239, 0.786, 0.6068], ["O", 0.9784, 0.3887, 0.8636], ["O", 0.8475, 0.2041, 0.8307], ["O", 0.2638, 0.4983, 0.9573], ["O", 0.1074, 0.5882, 0.4623], ["N", 0.2923, 0.5176, 0.529], ["O", 0.6103, 0.1427, 0.5838], ["Zr", 0.8184, 0.6988, 0.6379], ["Al", 0.9569, 0.0299, 0.5563], ["Zr", 0.6582, 0.8921, 0.8896], ["O", 0.2141, 0.493, 0.7136], ["Zr", 0.2051, 0.8674, 0.751], ["O", 0.8302, 0.2959, 0.7568], ["O", 0.4242, 0.8775, 0.7634], ["O", 0.449, 0.2419, 0.7298], ["O", 0.3599, 0.4065, 0.7739], ["Zr", 0.8527, 0.4017, 0.9077], ["N", 0.7585, 0.0012, 0.9362], ["Zr", 0.4555, 0.7121, 0.7269], ["O", 0.0234, 0.932, 0.5953], ["O", 0.4537, 0.6022, 0.6039], ["Zr", 0.7342, 0.8557, 0.5395]]}, "definitions": "The barrier for holes is the channel's valence edge less the insulator's, and that for electrons is the insulator's conduction edge less the channel's. By our own rule, the glass's valence edge passes over one filled level for every 20 anions, which in oxides usually puts it 0.2 to 0.7 eV under the highest, and with nitrogen can put it further. Its conduction edge passes over up to as many empty levels that are spread over fewer than ten atoms.", "run_times": ["r²SCAN and HSE06 on the channel's crystal in our DFT code (8 atoms): 44 s on 16 vCPUs (Intel Xeon).", "melt, quench and vibrations of the glass with PET-MAD, 6 runs (109 atoms): 1,829 to 2,073 s each on 4 vCPUs (AMD EPYC).", "r²SCAN relaxation of the glass in our DFT code, 6 runs (109 atoms): 206 to 485 s each on 16 vCPUs (AMD EPYC, Intel Xeon).", "levels of the glass in our DFT code, once with HSE06 and twice with dielectric-dependent PBE0, 6 runs (109 atoms): 236 to 750 s each on 16 vCPUs (AMD EPYC, Intel Xeon).", "melt and quench of the insulator on the channel with PET-MAD, 10 runs (239 atoms): 1,208 to 2,000 s each on 16 vCPUs (AMD EPYC).", "r²SCAN relaxation of the stack in our DFT code, 10 runs (239 atoms): 218 to 669 s each on 16 vCPUs (AMD EPYC, Intel Xeon)."]}